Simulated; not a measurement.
{"formula": "MgZr2Nb", "space_group": "P4/mmm", "property": "optical response and colour of a metal", "method": {"name": "r²SCAN", "program": "dft", "known_error": "In our tests on 21 metals, its reflectance near 633 nm missed the measured one by 4 percentage points in the median, but by 19 to 28 in copper, TiN and AuAl₂, and in an earlier test by 38 in VN."}, "notes": ["The spectrum is that of independent particles, without local fields or spin–orbit coupling. The free electrons' damping isn't calculated, but taken as 0.1 eV. The transitions between bands are smeared by 0.1 eV, and their lifetimes, which would smooth peaks and dips, are left out.", "A reflectance is a flat surface's at normal incidence, and the colour is that of its mirror reflection in daylight. They and ε are means over polarisations. The film is free-standing and has that mean ε, and the sunlight is AM1.5G. The sphere is far smaller than the wavelength, and a value for a range is a mean over photon energy. The dip is the lowest clear local minimum from 390 to 750 nm, and its place is only rough.", "These are the figures of the magnetic order that is given, and can change much with that order. The plasma energy and colour can be far off if the moments are false.", "The lowest plasmon is taken as the first energy at which ε₁ rises through zero with an ε₂ under 2, or under 5 if that zero is sharp. The strongest peak of energy loss can lie far higher. Over 8 eV ε₁ often grazes zero, so the plasmon can be many eV wide, and another zero could have counted. Its energy hasn't been tested against measurement."], "caution": "The crystal's structure or ground state is in some doubt; see the notes after the results.", "structure": {"cell": {"a": 3.519, "c": 6.923}, "sites": [["Mg", "1a", 0, 0, 0], ["Zr", "2h", 0.5, 0.5, 0.2722], ["Nb", "1b", 0, 0, 0.5]], "relaxed_in": "r²SCAN", "starting_structure": "a calculated one from the Alexandria database"}, "values": {"unscreened_plasma_energy_of_free_electrons_eV": 3.71, "least_unscreened_plasma_energy_over_polarisations_eV": 3.35, "polarisation_of_plasmon_and_onset": "across c", "lowest_plasmon_eV": 16.39, "interband_onset_eV": null, "reflectance_percent": {"450 nm": 51, "550 nm": 54, "633 nm": 48, "650 nm": 48}, "permittivity_at_633_nm": {"ε1": 4.0, "ε2": 17}, "dip_in_reflectance": {"wavelength_nm": 640, "reflectance_percent": 48}, "interband_ε2": {"0.5 eV": 70, "0.75 eV": 46, "1 eV": 29, "1.25 eV": 29, "1.5 eV": 22, "2 eV": 18, "3 eV": 18, "5 eV": 9.7}, "colour_CIELAB": {"L*": 78, "a*": -5, "b*": 0, "C*": 5}, "sunlight_absorbed_by_an_opaque_piece_percent": 40, "daylight_through_a_10_nm_film_percent": 21, "width_of_hyperbolic_range_eV": 0.0, "absorption_of_a_small_sphere_in_water_um2_per_um3": {"400 to 700 nm": 14, "700 to 1350 nm": 6.0}, "mean_interband_ε2_from_800_to_2500_nm": 37}, "ground_state": {"method": "r²SCAN", "program": "dft", "energy_above_hull_meV_per_atom": 74, "magnetic_order": "antiferromagnetic", "kind_of_order_is_decided_in_this_method": false}, "notes_on_the_results": {"notes": ["The free electrons' plasma energy is 3.71 eV (3.9 across c and 3.4 along c). The plasmon is given for light polarised across c, where the crystal conducts best. That polarisation's ε₁ first rises through zero at 1.86 eV, but with an ε₂ of 16 that is too damped to count as a plasmon. The lowest zero that is sharp, or has little loss, is the plasmon at 16.39 eV.", "Up to 8 eV, the mean ε₂ of the transitions between bands has a local peak of 22 at 2.2 eV. For light polarised across c, the ε₂ of the transitions between bands is already over 1 at 0.3 eV, the lowest energy that is looked at, so no onset is given. A clear window, in which it stays under 1 just above the plasmon, is looked for only where the plasmon lies under 5 eV.", "At 633 nm, depending on the polarisation, it reflects 47% across c and 50% along c, a contrast of 3 points.", "Between 0.5 and 5 eV, a small sphere of it in water absorbs with its most prominent peak at 1.84 eV, where its cross-section for each volume is 11 μm² per μm³ and ε is −0.48 + 16i for the polarisation that absorbs most. By 5 eV that cross-section has risen further, to 52. The sphere's plasmon needs ε₁ near −3.5 and a small ε₂.", "From 2.71 eV to 3.09 eV, ε₁ is negative for one polarisation and positive for another, and that is the widest of several such stretches. But to count as hyperbolic it has to be larger in size than ε₂ in both, and no such range is 0.05 eV wide. Within that stretch it comes nearest at 2.97 eV, where ε is −3.7 + 18i across c and 3.4 + 17i along c.", "The remaining notes are on the crystal's structure and ground state.", "The magnetic order is undecided, since the lowest states are too close to rank with confidence. DFT often gives a metal weak moments that the real one lacks, so this one's may not be real."]}, "run_times": {"this_property": ["r²SCAN single point with independent-particle optics (8 atoms, 1,200 k-points, 300-point k-mesh for the optics, 128 bands, k·p interpolation between the k-points, spin-polarised): 53 s on 16 vCPUs (AMD EPYC)."]}}